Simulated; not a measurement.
{"material": "amorphous SiO₂/largely crystalline HfO₂ with an oxide layer of 50% Mg and 50% Nb, at 10.9×10¹⁴ cations/cm²", "family": "thinner and thicker dipole layers between amorphous silica and largely crystalline hafnia", "design": {"dopant": "Mg", "codopant": "Nb", "share": 50, "cations": 12}, "added_cations_1e14_per_cm2": {"Mg": 5.44, "Nb": 5.44}, "method": "Learned potentials made this structure. NEP89 quenched the two films, and PET-MAD relaxed them, and then, with every mass set to 25 u, melted the middle of the stack at 5000 K, held it at 3200 K for 4.5 ps, cooled it to 1400 K in 9 ps and then to 100 K, and relaxed it. r²SCAN at 500 eV (PAW, Γ point, dipole correction) then relaxed it for up to 12 steps, towards 0.12 eV/Å. Atoms tagged 0 stayed where the potentials put them, and those tagged 2 moved as one body. The undoped stacks' and crystalline oxides' values were calculated beforehand in the DFT code, with the same PAW files. A threshold shift is the vacuum step of a blank, which is the same stack with a layer of HfO₂, less this stack's. The blank's layer has as many cations as this one. What HSE06 adds to the blank is taken from a blank with eight. No cell was tested for whether bonds still join the silica to the hafnia.", "check_against_measurements": "At this dose the method failed its check. With La, Al and Y, mean shifts from the blank were 0.37 V off, where predicting no shift gives 0.29, though the three came out in the measured order. From the stack with no layer, which wasn't the check's zero, they were 0.20 V off. The measured values were interpolated or scaled from other doses, and the other elements and quantities are unchecked at this one. Measured with Mg alone, in other stacks: −0.2 V (Ritzenthaler et al., ICICDT 2015) and −0.5 V (Sato et al., VLSI Symposium 2008), both at unknown doses. No measured shift was compared for Nb.", "limits": "There is no silicon channel, gate metal or fixed charge, and the layer was put at the interface by hand. The potentials have no explicit long-range electrostatics. PET-MAD's energies favour large dipoles more than r²SCAN's do, so it probably exaggerates differences between layers. The slab's free faces can set its gap. The melt's height is fixed by an assumed volume for each oxide, which the added thickness mostly repeats.", "note": "This is one small glass. Its step scatters from glass to glass by 0.6 to 1.2 V, depending on the layer, so only the mean of many is a prediction. A state's shares are as the DFT code divides it among the atoms, and another division would give other shares.", "zero_of_the_shifts": "The blank only adds HfO₂ to HfO₂, which should shift nothing, yet its vacuum step lies 0.41 ± 0.05 V from that of the stack with no layer, for an unknown cause. So the zero of these shifts is unsure by about that much, and those from the blank were mostly more negative than the measured ones. This layer's mean shift is negative from the blank and positive from the stack with no layer, so the calculation doesn't show which way it moves a threshold.", "threshold_shift_of_all_cells_V": {"mean": -0.16, "standard_error": 0.075, "cells": 128, "mean_from_the_stack_with_no_layer": 0.25}, "r2SCAN": {"vacuum_step_hafnia_less_silica_eV": -1.581, "slab_gap_eV": 2.555, "highest_filled_state_shares": {"Si": 0.04, "O": 0.95, "Hf": 0.0, "Mg": 0.01, "Nb": 0.0}, "lowest_empty_state_shares": {"Si": 0.0, "O": 0.32, "Hf": 0.05, "Mg": 0.0, "Nb": 0.63}, "threshold_shift_V": 0.266, "largest_force_left_eV_per_angstrom": 0.124, "dopants": {"Mg": {"effective_coordination_number": 4.14, "oxygen_bond_angstrom": 2.03, "share_of_its_oxygens_on_Si": 0.35, "share_of_its_oxygens_on_Hf": 0.43}, "Nb": {"effective_coordination_number": 4.69, "oxygen_bond_angstrom": 1.921, "share_of_its_oxygens_on_Si": 0.17, "share_of_its_oxygens_on_Hf": 0.59}}, "Si_O_Si_bridges": 42, "oxygens_on_one_Si": 12, "O_O_bonds": 0}, "structure_from_the_learned_potentials": {"cell_angstrom": [10.5, 10.5, 30.0], "elements": "Si Si Si Si O Si O O O O O O O O Si O Si O O O O Si Si O Si O Si Si O Si O Si O O Si O O Si Si O Si O O O Si O Si O O O O O O O O Si O O O Si O O O O O O Si O O O Si O O O O Hf Hf Hf O O Hf O Hf O Hf O O Hf O O Hf Hf O O Hf Hf O O Hf Hf O O O O Hf O O Hf O Hf O O Hf O O O O O O O Hf O O O O Hf Hf O O O O O Hf Hf O O O O O O O O Hf Hf O O Mg Nb O Nb O O O Mg O O O Nb O Mg O Nb O Nb O Nb O O O O Mg O O Mg Mg O O", "tags": "101101010100101010011001100100000010100100011100110111110010110101011110122222222111122111122121111111221112212121212212111211212211122212122222111111111111111111111111111111111", "positions_angstrom": [[3.629, 7.656, 11.699], [0.029, 0.477, 6.217], [1.57, 0.446, 15.326], [1.292, 1.116, 9.819], [0.359, 4.674, 5.577], [9.339, 2.569, 10.964], [9.82, 3.483, 7.6], [6.64, 10.362, 11.849], [0.684, 6.24, 7.787], [5.188, 7.205, 11.969], [0.181, 1.954, 5.565], [3.672, 9.9, 7.869], [10.155, 7.561, 10.105], [10.15, 7.222, 5.588], [4.507, 3.879, 9.508], [7.643, 7.976, 5.666], [10.314, 6.203, 9.17], [6.54, 6.491, 7.464], [8.519, 3.264, 5.297], [5.004, 0.198, 9.843], [2.254, 1.106, 11.135], [5.299, 6.483, 8.476], [2.772, 0.63, 7.267], [1.482, 9.325, 15.01], [8.105, 10.282, 11.232], [7.267, 3.893, 7.519], [9.726, 9.904, 8.738], [2.032, 4.946, 10.908], [4.418, 3.445, 7.968], [9.18, 8.419, 6.093], [9.658, 9.838, 5.417], [4.358, 3.107, 6.398], [4.987, 6.878, 5.386], [2.139, 1.494, 8.495], [8.866, 4.938, 12.926], [1.559, 10.446, 6.425], [3.08, 8.317, 13.098], [0.732, 6.16, 6.157], [6.57, 6.749, 5.876], [5.275, 8.023, 9.012], [3.713, 6.039, 6.048], [9.44, 8.628, 7.712], [3.912, 6.239, 7.652], [5.242, 3.176, 10.733], [4.359, 9.383, 9.299], [0.545, 8.413, 12.602], [8.556, 4.02, 8.474], [9.779, 0.637, 7.661], [8.61, 0.846, 15.642], [7.297, 5.006, 12.804], [2.232, 6.563, 5.656], [0.227, 2.28, 10.18], [5.378, 5.351, 9.635], [8.585, 8.803, 11.878], [8.328, 3.164, 9.828], [9.859, 7.763, 11.72], [7.074, 5.351, 5.226], [8.817, 5.601, 8.797], [9.495, 3.648, 12.14], [9.993, 3.36, 5.988], [1.893, 3.917, 12.163], [2.966, 4.215, 9.828], [3.708, 4.437, 5.7], [0.565, 10.153, 9.638], [3.584, 1.677, 6.309], [7.11, 7.494, 18.844], [7.146, 3.866, 5.894], [2.759, 6.295, 11.414], [3.382, 8.704, 10.482], [8.4, 10.062, 9.649], [1.624, 8.186, 13.814], [5.812, 2.971, 5.664], [0.652, 0.171, 21.144], [0.664, 6.575, 24.721], [7.667, 6.575, 24.714], [4.167, 10.456, 23.244], [5.916, 2.621, 24.344], [7.666, 10.458, 23.245], [5.916, 4.091, 22.952], [9.419, 6.62, 22.759], [9.416, 2.62, 24.351], [7.914, 8.149, 21.051], [4.067, 9.552, 19.166], [7.821, 2.811, 20.864], [7.849, 9.473, 19.275], [5.918, 6.619, 22.758], [9.417, 4.092, 22.96], [4.075, 4.144, 19.473], [7.616, 5.553, 20.978], [3.968, 5.391, 21.113], [2.376, 2.728, 16.748], [7.667, 5.206, 23.241], [7.662, 3.768, 24.772], [9.463, 2.872, 18.894], [0.667, 5.208, 23.247], [7.734, 4.073, 19.321], [4.028, 2.731, 20.909], [9.716, 8.165, 19.042], [0.595, 4.182, 19.286], [2.43, 1.582, 20.636], [1.441, 6.667, 14.385], [4.297, 3.295, 17.307], [2.413, 1.372, 22.762], [2.415, 9.344, 22.96], [9.417, 1.613, 20.645], [9.729, 0.18, 19.076], [5.562, 5.644, 19.03], [0.664, 10.458, 23.247], [5.918, 1.368, 22.761], [6.154, 7.154, 20.631], [2.413, 6.622, 22.763], [5.879, 3.118, 19.434], [4.166, 5.207, 23.243], [4.693, 0.996, 18.766], [4.168, 6.573, 24.717], [7.265, 3.372, 17.38], [9.415, 9.343, 22.955], [4.167, 3.766, 24.77], [4.04, 0.185, 21.12], [5.917, 9.34, 22.954], [5.909, 1.278, 20.543], [5.959, 9.572, 19.97], [0.615, 5.478, 21.014], [0.666, 1.326, 24.722], [7.812, 0.284, 21.08], [9.404, 6.805, 20.646], [2.416, 2.62, 24.347], [2.317, 2.92, 18.906], [7.665, 9.017, 24.772], [0.663, 9.018, 24.772], [2.332, 5.502, 19.051], [0.671, 2.75, 20.806], [2.463, 6.797, 20.654], [2.415, 7.871, 24.348], [4.167, 9.015, 24.771], [0.666, 3.768, 24.774], [4.949, 8.675, 17.581], [7.666, 1.326, 24.721], [4.183, 7.879, 20.475], [4.166, 1.324, 24.716], [2.416, 4.093, 22.958], [9.416, 1.371, 22.765], [5.917, 7.869, 24.344], [9.415, 7.87, 24.345], [8.87, 1.163, 11.621], [4.087, 1.874, 12.944], [6.495, 8.55, 12.683], [2.364, 2.145, 12.72], [9.342, 5.471, 19.018], [0.656, 5.194, 15.415], [1.235, 1.163, 13.867], [2.17, 8.194, 18.904], [7.236, 0.942, 18.557], [9.406, 1.478, 17.36], [2.03, 3.863, 15.061], [2.181, 0.121, 19.155], [8.077, 9.102, 17.199], [7.292, 10.147, 15.842], [0.719, 1.185, 16.526], [5.85, 5.242, 11.642], [0.755, 4.048, 17.15], [5.873, 2.12, 17.513], [5.844, 0.92, 16.078], [5.566, 6.848, 17.409], [6.98, 9.051, 14.442], [0.7, 9.395, 19.639], [7.037, 6.496, 16.423], [9.48, 6.329, 12.315], [3.003, 1.066, 15.764], [0.738, 8.064, 21.017], [2.172, 6.811, 17.496], [0.291, 6.534, 16.713], [3.912, 6.294, 16.777], [5.284, 1.274, 11.353], [8.769, 7.103, 17.438], [9.593, 4.844, 14.432], [0.615, 5.215, 10.187]]}, "structure_after_r2SCAN": {"cell_angstrom": [10.5, 10.5, 30.0], "elements": "Si Si Si Si O Si O O O O O O O O Si O Si O O O O Si Si O Si O Si Si O Si O Si O O Si O O Si Si O Si O O O Si O Si O O O O O O O O Si O O O Si O O O O O O Si O O O Si O O O O Hf Hf Hf O O Hf O Hf O Hf O O Hf O O Hf Hf O O Hf Hf O O Hf Hf O O O O Hf O O Hf O Hf O O Hf O O O O O O O Hf O O O O Hf Hf O O O O O Hf Hf O O O O O O O O Hf Hf O O Mg Nb O Nb O O O Mg O O O Nb O Mg O Nb O Nb O Nb O O O O Mg O O Mg Mg O O", "tags": "101101010100101010011001100100000010100100011100110111110010110101011110122222222111122111122121111111221112212121212212111211212211122212122222111111111111111111111111111111111", "positions_angstrom": [[3.602, 7.521, 11.602], [0.029, 0.477, 6.217], [1.523, 0.013, 15.124], [1.3, 1.116, 9.831], [0.359, 4.674, 5.577], [9.328, 2.539, 10.907], [9.82, 3.483, 7.6], [6.64, 10.346, 11.838], [0.684, 6.24, 7.787], [5.166, 7.109, 11.845], [0.181, 1.954, 5.565], [3.672, 9.9, 7.869], [10.113, 7.521, 10.093], [10.15, 7.222, 5.588], [4.459, 3.87, 9.498], [7.643, 7.976, 5.666], [10.313, 6.178, 9.16], [6.54, 6.491, 7.464], [8.519, 3.264, 5.297], [4.883, 0.117, 9.963], [2.22, 1.166, 11.157], [5.299, 6.483, 8.476], [2.772, 0.63, 7.267], [1.418, 8.877, 14.975], [8.111, 10.279, 11.228], [7.267, 3.893, 7.519], [9.726, 9.904, 8.738], [1.984, 4.822, 10.876], [4.418, 3.445, 7.968], [9.18, 8.419, 6.093], [9.658, 9.838, 5.417], [4.358, 3.107, 6.398], [4.987, 6.878, 5.386], [2.139, 1.494, 8.495], [8.712, 4.818, 12.848], [1.559, 10.446, 6.425], [3.051, 8.144, 13.017], [0.732, 6.16, 6.157], [6.57, 6.749, 5.876], [5.292, 8.027, 9.001], [3.713, 6.039, 6.048], [9.44, 8.628, 7.712], [3.912, 6.239, 7.652], [5.169, 3.175, 10.748], [4.303, 9.331, 9.298], [0.491, 8.083, 12.6], [8.556, 4.02, 8.474], [9.779, 0.637, 7.661], [8.68, 0.292, 15.268], [7.152, 4.709, 12.799], [2.232, 6.563, 5.656], [0.187, 2.26, 10.097], [5.342, 5.33, 9.618], [8.593, 8.803, 11.858], [8.29, 3.146, 9.806], [9.75, 7.65, 11.686], [7.074, 5.351, 5.226], [8.817, 5.601, 8.797], [9.495, 3.626, 12.07], [9.993, 3.36, 5.988], [1.829, 3.801, 12.111], [2.9, 4.143, 9.755], [3.708, 4.437, 5.7], [0.568, 10.144, 9.637], [3.584, 1.677, 6.309], [7.005, 6.994, 18.504], [7.146, 3.866, 5.894], [2.762, 6.146, 11.378], [3.292, 8.551, 10.386], [8.394, 10.064, 9.643], [1.629, 7.833, 13.722], [5.812, 2.971, 5.664], [0.635, -0.361, 20.805], [0.63, 6.019, 24.372], [7.633, 6.019, 24.365], [4.133, 9.9, 22.894], [5.882, 2.065, 23.995], [7.632, 9.902, 22.896], [5.882, 3.535, 22.602], [9.385, 6.064, 22.409], [9.382, 2.064, 24.001], [7.824, 7.585, 20.699], [4.052, 9.046, 18.757], [7.822, 2.3, 20.515], [7.8, 8.941, 18.892], [5.884, 6.063, 22.409], [9.383, 3.536, 22.611], [4.084, 3.594, 19.133], [7.588, 4.99, 20.646], [4.017, 4.893, 20.765], [2.364, 2.254, 16.482], [7.633, 4.65, 22.892], [7.628, 3.212, 24.422], [9.446, 2.363, 18.547], [0.633, 4.652, 22.897], [7.692, 3.552, 18.974], [4.004, 2.188, 20.573], [9.679, 7.635, 18.744], [0.559, 3.679, 18.971], [2.377, 1.052, 20.296], [1.562, 6.262, 14.208], [4.263, 2.851, 17.004], [2.379, 0.816, 22.412], [2.381, 8.788, 22.611], [9.387, 1.093, 20.309], [9.704, -0.35, 18.753], [5.609, 5.041, 18.668], [0.63, 9.902, 22.898], [5.884, 0.812, 22.412], [6.106, 6.507, 20.288], [2.379, 6.066, 22.414], [5.878, 2.52, 19.1], [4.132, 4.651, 22.893], [4.675, 0.497, 18.355], [4.134, 6.017, 24.367], [7.216, 2.9, 17.042], [9.381, 8.787, 22.606], [4.133, 3.21, 24.42], [3.988, -0.346, 20.762], [5.883, 8.784, 22.605], [5.804, 0.742, 20.238], [5.919, 9.198, 19.56], [0.591, 4.956, 20.662], [0.632, 0.77, 24.372], [7.771, -0.223, 20.687], [9.362, 6.292, 20.318], [2.382, 2.064, 23.998], [2.284, 2.412, 18.61], [7.631, 8.461, 24.422], [0.629, 8.462, 24.423], [2.352, 4.983, 18.743], [0.634, 2.229, 20.482], [2.468, 6.285, 20.314], [2.381, 7.315, 23.999], [4.133, 8.459, 24.421], [0.632, 3.212, 24.425], [4.931, 8.151, 17.202], [7.632, 0.77, 24.371], [4.196, 7.356, 20.061], [4.132, 0.768, 24.366], [2.382, 3.537, 22.608], [9.382, 0.815, 22.415], [5.883, 7.313, 23.995], [9.381, 7.314, 23.995], [8.867, 1.157, 11.612], [4.06, 1.822, 12.99], [6.452, 8.472, 12.482], [2.325, 2.073, 12.865], [9.3, 4.968, 18.68], [0.662, 4.81, 15.14], [1.216, 0.711, 13.676], [2.139, 7.673, 18.574], [7.293, 0.309, 17.838], [9.347, 0.943, 17.052], [1.961, 3.272, 14.69], [2.147, -0.395, 18.81], [8.147, 8.52, 16.868], [7.304, 9.723, 15.642], [0.7, 0.784, 16.323], [5.738, 5.098, 11.642], [0.817, 3.662, 16.83], [5.836, 1.627, 17.108], [5.85, 0.576, 15.596], [5.59, 6.314, 17.051], [6.886, 8.602, 14.298], [0.669, 8.865, 19.308], [7.049, 5.938, 16.08], [9.148, 6.269, 12.23], [2.988, 0.586, 15.558], [0.726, 7.537, 20.693], [2.227, 6.298, 17.19], [0.32, 6.089, 16.458], [3.933, 5.736, 16.443], [5.225, 1.264, 11.404], [8.77, 6.584, 17.093], [9.495, 4.71, 14.333], [0.57, 5.177, 10.188]]}, "run_times": ["melt and quench of 2 cells with the learned potential PET-MAD, 64 runs (177 atoms): 2,523 to 6,088 s each on 4 vCPUs (AMD EPYC, Intel Xeon).", "r²SCAN relaxation, 128 runs (177 atoms): 108 to 919 s each on 16 vCPUs (AMD EPYC, Intel Xeon).", "HSE06 single point, 4 runs (177 atoms): 481 to 632 s each on 16 vCPUs (AMD EPYC)."]}